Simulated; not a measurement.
{"formula": "YTeCl", "space_group": "Pmmn", "property": "electric field gradients and quadrupole couplings", "method": {"name": "r²SCAN+rVV10", "program": "dft", "known_error": "In our tests on 74 crystals, 83 quadrupole couplings of various elements lay typically 10% from the measured ones, and within 25% four times in five, though small ones can be far off."}, "notes": ["The gradients are for atoms at rest. Vzz is the tensor's principal value of largest size. A coupling is the size of eQVzz/h, for the isotope's tabulated quadrupole moment Q (Stone, IAEA, INDC(NDS)-0833, 2021).", "Spin–orbit coupling is left out, which can move the gradients at and beside Te. In our tests it moved some heavy elements' by next to nothing, and Bi's in Bi₂Se₃ by over half.", "The remaining notes are on the crystal's structure and ground state.", "The gap in r²SCAN+rVV10 is typically 20 to 30% too narrow, by our tests."], "caution": "The crystal's structure or ground state is in some doubt; see the notes after the results.", "structure": {"origin_choice": 2, "cell": {"a": 4.15, "b": 6.07, "c": 7.839}, "sites": [["Y", "2a", 0.25, 0.25, 0.1563], ["Te", "2b", 0.25, 0.75, 0.135], ["Cl", "2b", 0.25, 0.75, 0.631]], "relaxed_in": "r²SCAN+rVV10", "starting_structure": "a calculated one, made by putting other elements into a structure from the Materials Project or the Crystallography Open Database and relaxing it with the learned potential PET-OMat"}, "values": {"sites": {"Y": {"Vzz_1e21_V_per_m2": -3.07, "asymmetry": 0.65}, "Te": {"Vzz_1e21_V_per_m2": 5.11, "asymmetry": 0.1}, "Cl": {"Vzz_1e21_V_per_m2": -4.26, "asymmetry": 0.74, "Vzz_axis": "along b", "isotope": "35Cl", "quadrupole_coupling_size_MHz": 8.42, "highest_NQR_line_MHz": 4.58}}}, "ground_state": {"method": "r²SCAN+rVV10", "program": "dft", "energy_above_hull_meV_per_atom": 44, "magnetic_order": "none"}, "notes_on_the_results": {"notes": ["By Löwdin's projections, Cl's p orbital along the axis of Vzz holds 1.87 electrons, and the two across it 1.79 each on average. These counts move charge from anions to cations, so they compare only between sites with like neighbours, and to about 0.03 electron. In our tests an imbalance of under 0.2 electron followed the gradient poorly.", "The remaining notes are on the crystal's structure and ground state.", "Another structure of this formula, one built by analogy with a form of NdTeCl, in space group P4/nmm, lies 14 meV per atom below the crystal."]}, "run_times": {"this_property": ["r²SCAN+rVV10 single point with electric field gradients (6 atoms, 200 k-points): 15 s on 4 vCPUs (Intel Xeon).", "r²SCAN+rVV10 single point (6 atoms, 200 k-points): 24 s on 4 vCPUs (Intel Xeon).", "Together these used 2.6 vCPU-minutes."]}}